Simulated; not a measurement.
{"material": "amorphous SiO₂/largely crystalline HfO₂ with an oxide layer of 50% Mg and 50% V, at 3.6×10¹⁴ cations/cm²", "family": "thinner and thicker dipole layers between amorphous silica and largely crystalline hafnia", "design": {"dopant": "V", "codopant": "Mg", "share": 50, "cations": 4}, "added_cations_1e14_per_cm2": {"Mg": 1.81, "V": 1.81}, "method": "Learned potentials made this structure. NEP89 quenched the two films, and PET-MAD relaxed them, and then, with every mass set to 25 u, melted the middle of the stack at 5000 K, held it at 3200 K for 4.5 ps, cooled it to 1400 K in 9 ps and then to 100 K, and relaxed it. r²SCAN at 500 eV (PAW, Γ point, dipole correction) then relaxed it for up to 12 steps, towards 0.12 eV/Å. Atoms tagged 0 stayed where the potentials put them, and those tagged 2 moved as one body. The undoped stacks' and crystalline oxides' values were calculated beforehand in the DFT code, with the same PAW files. A threshold shift is the vacuum step of a blank, which is the same stack with a layer of HfO₂, less this stack's. The blank's layer has as many cations as this one. What HSE06 adds to the blank is taken from a blank with eight. No cell was tested for whether bonds still join the silica to the hafnia.", "check_against_measurements": "At this dose the method failed its check. With La, Al and Y, mean shifts from the blank were 0.165 V off, where predicting no shift gives 0.166, though the three came out in the measured order. From the stack with no layer, which wasn't the check's zero, they were 0.05 V off. The measured values were interpolated or scaled from other doses, and the other elements and quantities are unchecked at this one. Measured with Mg alone, in other stacks: −0.2 V (Ritzenthaler et al., ICICDT 2015) and −0.5 V (Sato et al., VLSI Symposium 2008), both at unknown doses. No measured shift was compared for V.", "limits": "There is no silicon channel, gate metal or fixed charge, and the layer was put at the interface by hand. The potentials have no explicit long-range electrostatics. PET-MAD's energies favour large dipoles more than r²SCAN's do, so it probably exaggerates differences between layers. The slab's free faces can set its gap. The melt's height is fixed by an assumed volume for each oxide, which the added thickness mostly repeats.", "note": "This is one small glass. Its step scatters from glass to glass by 0.6 to 1.2 V, depending on the layer, so only the mean of many is a prediction. A state's shares are as the DFT code divides it among the atoms, and another division would give other shares.", "zero_of_the_shifts": "The blank only adds HfO₂ to HfO₂, which should shift nothing, yet its vacuum step lies 0.21 ± 0.05 V from that of the stack with no layer, for an unknown cause. So the zero of these shifts is unsure by about that much, and those from the blank were mostly more negative than the measured ones. This layer's mean shift is negative from the blank and positive from the stack with no layer, so the calculation doesn't show which way it moves a threshold.", "threshold_shift_of_all_cells_V": {"mean": -0.188, "standard_error": 0.069, "cells": 125, "mean_from_the_stack_with_no_layer": 0.022}, "r2SCAN": {"vacuum_step_hafnia_less_silica_eV": -0.798, "slab_gap_eV": 2.333, "highest_filled_state_shares": {"O": 0.95, "Si": 0.03, "Hf": 0.01, "Mg": 0.01, "V": 0.0}, "lowest_empty_state_shares": {"O": 0.24, "Si": 0.01, "Hf": 0.03, "Mg": 0.0, "V": 0.72}, "threshold_shift_V": -0.624, "largest_force_left_eV_per_angstrom": 0.117, "dopants": {"Mg": {"effective_coordination_number": 3.32, "oxygen_bond_angstrom": 1.983, "share_of_its_oxygens_on_Si": 0.88, "share_of_its_oxygens_on_Hf": 0.25}, "V": {"effective_coordination_number": 4.01, "oxygen_bond_angstrom": 1.736, "share_of_its_oxygens_on_Si": 0.44, "share_of_its_oxygens_on_Hf": 0.56}}, "Si_O_Si_bridges": 42, "oxygens_on_one_Si": 12, "O_O_bonds": 0}, "HSE06_on_that_structure": {"vacuum_step_hafnia_less_silica_eV": -0.906, "slab_gap_eV": 3.654}, "structure_from_the_learned_potentials": {"cell_angstrom": [10.5, 10.5, 28.0], "elements": "O Si Si Si O O O Si O O O O O O O Si O O Si Si O O Si O O Si O O Si O Si O Si O Si O O O Si O O O O O Si Si O O O Si O O O O Si O O Si O O O O O Si O Si O Si Si Si O O O O Hf O O O Hf Hf O Hf O Hf Hf O O Hf O O O O Hf O O O O Hf Hf O O O Hf O O Hf O O O O Hf O Hf Hf O O Hf Hf Hf O O O O O O O O O Hf O O Hf Hf Hf Hf O O O O Hf O O O O Mg O O Mg O V V O O O O", "tags": "00010101100101010011101101110001011110000001000010010101011110101100010112121211111222221212111212222222112122211212121121221211112122121122211111111111111", "positions_angstrom": [[7.743, 0.365, 5.7], [9.655, 6.299, 8.319], [7.18, 1.645, 6.576], [7.909, 6.808, 10.936], [1.966, 5.513, 5.902], [2.69, 3.848, 9.856], [10.245, 7.582, 7.534], [2.257, 9.742, 10.464], [1.014, 2.13, 11.405], [6.762, 8.245, 5.506], [7.498, 1.3, 8.153], [0.719, 10.244, 10.726], [8.402, 5.485, 7.669], [1.729, 2.133, 14.084], [0.429, 5.288, 8.241], [9.869, 8.852, 12.843], [3.124, 0.401, 6.927], [3.268, 7.054, 7.665], [1.718, 7.322, 11.94], [2.682, 4.654, 11.236], [6.971, 5.524, 11.044], [9.973, 4.476, 5.949], [5.529, 4.88, 10.689], [4.242, 4.812, 11.812], [5.882, 6.712, 7.493], [9.172, 4.185, 14.368], [7.077, 8.165, 10.554], [7.145, 0.131, 10.285], [1.796, 0.036, 7.797], [5.55, 1.588, 6.376], [4.544, 6.226, 8.251], [1.932, 6.061, 10.962], [3.195, 3.532, 8.343], [9.109, 6.629, 9.834], [0.956, 2.832, 12.85], [8.527, 9.58, 12.278], [9.92, 3.177, 13.307], [1.057, 1.199, 8.691], [6.973, 10.341, 8.702], [4.412, 6.795, 5.367], [4.245, 4.676, 7.869], [9.366, 8.758, 5.515], [4.045, 2.17, 8.452], [4.843, 6.126, 9.815], [7.913, 9.271, 6.095], [8.308, 4.665, 6.271], [7.144, 5.593, 5.468], [2.264, 9.379, 8.842], [1.911, 4.132, 12.556], [2.872, 6.86, 6.087], [5.365, 10.351, 8.344], [3.346, 0.31, 11.083], [7.734, 9.245, 7.744], [2.676, 8.448, 11.32], [6.051, 6.814, 5.882], [9.326, 1.767, 10.106], [7.751, 3.126, 6.245], [7.121, 9.493, 11.495], [0.203, 7.9, 11.84], [2.178, 7.004, 13.471], [2.8, 5.434, 15.425], [1.903, 3.441, 7.331], [10.289, 5.341, 14.6], [0.908, 4.65, 6.808], [7.817, 4.856, 13.78], [7.248, 6.397, 13.76], [0.64, 10.018, 6.826], [0.274, 8.526, 6.334], [4.538, 0.976, 7.494], [0.311, 1.267, 10.203], [1.712, 7.989, 5.697], [8.238, 7.043, 12.529], [9.086, 3.732, 18.486], [2.25, 5.747, 20.812], [0.031, 2.218, 18.451], [10.223, 2.252, 20.606], [8.765, 10.309, 15.648], [2.25, 9.247, 20.815], [4.879, 2.267, 18.249], [4.842, 5.926, 18.551], [1.214, 2.558, 16.824], [10.206, 5.606, 18.558], [3.8, 2.679, 16.42], [3.716, 9.246, 22.212], [6.38, 0.503, 21.11], [7.496, 2.254, 20.813], [4.968, 5.752, 20.628], [6.38, 7.501, 21.111], [10.048, 8.056, 14.283], [5.011, 0.5, 22.585], [3.732, 4.203, 18.419], [7.826, 4.003, 22.629], [10.354, 9.274, 18.393], [6.209, 3.968, 18.96], [1.066, 4.032, 18.978], [7.493, 9.252, 20.816], [6.057, 5.698, 16.957], [3.716, 2.246, 22.212], [8.973, 2.251, 22.193], [10.265, 7.501, 22.56], [7.825, 0.504, 22.628], [10.221, 5.75, 20.605], [3.715, 5.746, 22.21], [4.968, 9.252, 20.629], [0.536, 7.494, 19.019], [2.608, 1.277, 15.571], [2.568, 7.496, 22.629], [6.044, 9.25, 16.907], [2.568, 3.996, 22.628], [5.011, 7.498, 22.586], [1.136, 0.496, 21.093], [6.206, 7.499, 18.98], [0.992, 6.671, 15.221], [1.136, 3.996, 21.091], [6.19, 0.46, 18.967], [2.568, 0.496, 22.633], [7.518, 4.12, 17.306], [8.973, 5.75, 22.193], [2.36, 4.195, 16.974], [3.833, 0.482, 17.864], [10.266, 3.998, 22.561], [8.52, 6.025, 17.602], [10.264, 0.501, 22.561], [5.011, 4.0, 22.587], [3.747, 7.555, 18.174], [4.969, 2.253, 20.63], [0.317, 8.36, 16.5], [5.816, 9.771, 12.385], [4.738, 9.281, 18.473], [0.105, 10.182, 13.554], [2.251, 2.245, 20.815], [7.23, 7.485, 17.006], [1.135, 7.497, 21.091], [8.972, 9.25, 22.193], [7.445, 0.288, 17.298], [7.495, 5.752, 20.814], [0.998, 0.138, 16.074], [5.68, 6.444, 13.555], [7.826, 7.501, 22.627], [6.38, 4.002, 21.111], [10.221, 9.251, 20.606], [6.548, 2.18, 17.055], [0.974, 0.431, 18.99], [9.117, 0.847, 18.141], [3.909, 5.828, 13.796], [8.678, 3.53, 15.761], [7.62, 7.226, 15.115], [7.527, 2.33, 10.065], [5.962, 3.455, 10.146], [10.297, 9.726, 15.256], [4.373, 0.372, 12.587], [4.951, 1.835, 12.584], [3.655, 0.176, 14.186], [0.927, 5.691, 17.016], [8.44, 8.9, 17.932]]}, "structure_after_r2SCAN": {"cell_angstrom": [10.5, 10.5, 28.0], "elements": "O Si Si Si O O O Si O O O O O O O Si O O Si Si O O Si O O Si O O Si O Si O Si O Si O O O Si O O O O O Si Si O O O Si O O O O Si O O Si O O O O O Si O Si O Si Si Si O O O O Hf O O O Hf Hf O Hf O Hf Hf O O Hf O O O O Hf O O O O Hf Hf O O O Hf O O Hf O O O O Hf O Hf Hf O O Hf Hf Hf O O O O O O O O O Hf O O Hf Hf Hf Hf O O O O Hf O O O O Mg O O Mg O V V O O O O", "tags": "00010101100101010011101101110001011110000001000010010101011110101100010112121211111222221212111212222222112122211212121121221211112122121122211111111111111", "positions_angstrom": [[7.743, 0.365, 5.7], [9.655, 6.299, 8.319], [7.18, 1.645, 6.576], [8.012, 6.708, 10.955], [1.966, 5.513, 5.902], [2.722, 3.83, 9.85], [10.245, 7.582, 7.534], [2.356, 9.77, 10.452], [1.155, 2.151, 11.301], [6.762, 8.245, 5.506], [7.498, 1.3, 8.153], [0.823, 10.252, 10.758], [8.402, 5.485, 7.669], [1.944, 2.096, 13.927], [0.429, 5.288, 8.241], [10.052, 8.694, 12.801], [3.124, 0.401, 6.927], [3.268, 7.054, 7.665], [1.937, 7.309, 11.902], [2.801, 4.657, 11.202], [7.073, 5.428, 11.034], [9.973, 4.476, 5.949], [5.624, 4.838, 10.624], [4.37, 4.74, 11.775], [5.882, 6.712, 7.493], [9.408, 4.032, 14.335], [7.174, 8.056, 10.596], [7.234, 0.042, 10.276], [1.796, 0.036, 7.797], [5.55, 1.588, 6.376], [4.544, 6.226, 8.251], [2.184, 6.104, 10.872], [3.195, 3.532, 8.343], [9.192, 6.587, 9.843], [1.11, 2.813, 12.752], [8.696, 9.442, 12.264], [10.074, 3.056, 13.212], [1.057, 1.199, 8.691], [6.973, 10.341, 8.702], [4.412, 6.795, 5.367], [4.245, 4.676, 7.869], [9.366, 8.758, 5.515], [4.045, 2.17, 8.452], [4.923, 6.11, 9.803], [7.913, 9.271, 6.095], [8.308, 4.665, 6.271], [7.144, 5.593, 5.468], [2.264, 9.379, 8.842], [1.977, 4.174, 12.493], [2.872, 6.86, 6.087], [5.365, 10.351, 8.344], [3.502, 0.342, 10.95], [7.734, 9.245, 7.744], [2.832, 8.516, 11.341], [6.051, 6.814, 5.882], [9.368, 1.718, 10.157], [7.751, 3.126, 6.245], [7.277, 9.402, 11.486], [0.397, 7.8, 11.76], [2.433, 6.91, 13.404], [3.138, 5.198, 15.302], [1.903, 3.441, 7.331], [10.544, 5.167, 14.567], [0.908, 4.65, 6.808], [8.038, 4.71, 13.806], [7.503, 6.257, 13.77], [0.64, 10.018, 6.826], [0.274, 8.526, 6.334], [4.538, 0.976, 7.494], [0.364, 1.248, 10.206], [1.712, 7.989, 5.697], [8.465, 6.89, 12.513], [9.595, 3.507, 18.452], [2.812, 5.502, 20.77], [0.521, 1.981, 18.412], [10.785, 2.007, 20.564], [9.157, 10.066, 15.602], [2.812, 9.003, 20.773], [5.321, 2.038, 18.226], [5.353, 5.682, 18.529], [1.565, 2.406, 16.702], [10.705, 5.37, 18.52], [4.134, 2.357, 16.367], [4.278, 9.002, 22.171], [6.942, 0.259, 21.069], [8.058, 2.01, 20.771], [5.53, 5.508, 20.587], [6.942, 7.256, 21.069], [10.314, 7.874, 14.223], [5.573, 0.256, 22.543], [4.242, 3.979, 18.304], [8.388, 3.759, 22.588], [10.874, 9.037, 18.349], [6.707, 3.744, 18.947], [1.604, 3.8, 18.91], [8.055, 9.008, 20.774], [6.562, 5.467, 16.939], [4.278, 2.001, 22.171], [9.535, 2.007, 22.152], [10.827, 7.257, 22.518], [8.387, 0.26, 22.586], [10.783, 5.506, 20.564], [4.277, 5.502, 22.169], [5.53, 9.007, 20.588], [1.073, 7.26, 18.956], [2.824, 1.189, 15.372], [3.13, 7.251, 22.587], [6.534, 9.033, 16.893], [3.13, 3.752, 22.587], [5.573, 7.253, 22.544], [1.698, 0.252, 21.052], [6.738, 7.253, 18.947], [1.314, 6.449, 15.156], [1.698, 3.752, 21.049], [6.77, 0.186, 18.961], [3.13, 0.251, 22.592], [7.991, 3.904, 17.311], [9.535, 5.506, 22.151], [2.801, 3.98, 16.906], [4.349, 0.267, 18.106], [10.828, 3.754, 22.52], [9.03, 5.795, 17.547], [10.826, 0.256, 22.519], [5.573, 3.755, 22.545], [4.266, 7.311, 18.185], [5.531, 2.009, 20.588], [0.743, 8.121, 16.397], [5.964, 9.678, 12.359], [5.266, 9.041, 18.483], [0.361, 9.999, 13.479], [2.813, 2.001, 20.773], [7.73, 7.275, 17.016], [1.697, 7.253, 21.049], [9.534, 9.006, 22.151], [7.916, 0.081, 17.281], [8.057, 5.507, 20.772], [1.421, -0.093, 15.978], [5.947, 6.342, 13.535], [8.388, 7.256, 22.586], [6.942, 3.758, 21.07], [10.783, 9.006, 20.564], [6.974, 1.944, 17.042], [1.484, 0.2, 18.934], [9.628, 0.63, 18.057], [4.188, 5.712, 13.708], [9.014, 3.296, 15.706], [7.946, 7.079, 15.092], [7.578, 2.293, 10.065], [6.025, 3.431, 10.02], [10.673, 9.5, 15.183], [4.565, 0.328, 12.433], [5.221, 1.767, 12.468], [3.818, 0.074, 13.976], [1.356, 5.462, 16.941], [8.96, 8.676, 17.92]]}, "run_times": ["melt and quench of 2 cells with the learned potential PET-MAD, 64 runs (155 atoms): 1,816 to 5,618 s each on 4 vCPUs (AMD EPYC, Intel Xeon).", "r²SCAN relaxation, 128 runs (155 atoms): 90 to 798 s each on 16 vCPUs (AMD EPYC, Intel Xeon).", "HSE06 single point, 4 runs (155 atoms): 434 to 780 s each on 16 vCPUs (AMD EPYC)."]}